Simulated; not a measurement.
{"formula": "Yb3Ni13B2", "space_group": "P6/mmm", "property": "magnetic moments under pressure", "method": {"name": "r²SCAN, from cells of slightly less and more volume with the shape and atoms relaxed, at 0 K", "program": "dft", "known_error": "In our tests of r²SCAN on three strongly magnetic metals, the net moment's fall with pressure was within 12% of the measured one in two of them, but three times too small in YFe₂, and in 29 crystals whose d ln m/d ln V was 1 or more, another meta-GGA found no magnetic order in half, and typically differed by a factor of two in the rest."}, "notes": ["The values leave out spin–orbit coupling.", "The remaining notes are on the crystal's structure and ground state.", "r²SCAN binds trivalent Yb too weakly, by about 0.6 eV for each Yb atom beyond its usual error, and divalent YbCl₂ by 0.4, in our tests against measurement. It also puts Yb's filled 4f levels too high, which narrows the gap of a compound of divalent Yb or closes it.", "r²SCAN can give a metal moments that are too large, or that the real one lacks, and can choose the wrong order."], "caution": "Some of these results are doubtful; see the notes after them.", "structure": {"cell": {"a": 4.905, "c": 10.721}, "sites": [["Yb", "1a", 0, 0, 0], ["Yb", "2e", 0, 0, 0.3262], ["Ni", "3g", 0.5, 0, 0.5], ["Ni", "4h", "1/3", "2/3", 0.3197], ["Ni", "6i", 0.5, 0, 0.1334], ["B", "2c", "1/3", "2/3", 0]], "relaxed_in": "r²SCAN", "starting_structure": "a calculated one from the Materials Project"}, "values": {"log_moment_slope_with_log_volume": null, "hydrostatic_bulk_modulus_GPa": null}, "ground_state": {"method": "r²SCAN", "program": "dft", "energy_above_hull_meV_per_atom": 6, "magnetic_order": "ferromagnetic", "kind_of_order_is_decided_in_this_method": false}, "notes_on_the_results": {"notes": ["The moments end in another state, even with no strain, so the numbers that follow may be far off, and don't count as results. With 2% less and more volume (steps of 0.02 in ln V), and the shape and atoms relaxed, in the same magnetic order, the pressure changes by +3.34 and −3.01 GPa, which is a bulk modulus of 159 GPa. Each 1% of volume changes a by 0.38% and c by 0.25%. The integral of the spin density's size, which is 0.30 μB per atom, changes by +7.85% when squeezed and by +12.24% when stretched, but some spins turn over, so no slope is given.", "Its elastic constants didn't settle whether the structure is mechanically stable, and these results are for it with its symmetry kept.", "The remaining notes are on the crystal's structure and ground state.", "The magnetic order is undecided, since the lowest states are too close to rank with confidence.", "A further run with spin–orbit coupling ended with markedly other moments than the ground state's, which may or may not be the coupling's doing."]}, "run_times": {"this_property": ["r²SCAN relaxation in a fixed cell, with its SCF unconverged, 4 runs (18 atoms, 500 k-points, spin-polarised): 2.3 to 2.8 min each on 16 vCPUs (AMD EPYC), summing to 10 min.", "r²SCAN relaxation in a fixed cell, 7 runs (18 atoms, 500 k-points, spin-polarised): from 4.2 min (4 steps) to 29 min (5 steps) on 16 vCPUs (AMD EPYC), summing to 2.0 h.", "Together these used 35 vCPU-hours."]}}